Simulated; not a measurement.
{"material": "amorphous Hf₅₀La₃₉Al₁₁ oxynitride with 13% N", "nominal_atomic_percent": {"Al": 4.16, "Hf": 18.92, "La": 14.75, "N": 8.08, "O": 54.09}, "how_its_cells_were_made": "The learned potential PET-MAD-S 1.6 cooled 6 melts of about 99 atoms (starting temperature 4300 to 4500 K) at 95 to 98 K/ps, with its pressure corrected to DFT's, to 45% of their starting temperature, and then to 300 K in a few ps. VASP, in r²SCAN+rVV10 without spin, then relaxed each glass's atoms and volume at 0 K. Springs kept the hot anions from pairing. So fast a quench leaves more disorder than a real glass has, and the composition may really crystallise or unmix.", "cell": "Number 1 of 6. One cell's values scatter about the glass's.", "atoms_in_the_cell": {"Al": 4, "Hf": 19, "La": 14, "N": 8, "O": 53}, "structure": {"method": "A learned potential's quench, last relaxed in r²SCAN+rVV10 by our DFT code.", "cubic_cell_side_angstrom": 11.193, "positions_angstrom": {"Al": [[1.0, 9.14, 7.44], [5.29, 1.48, 0.34], [8.32, 3.94, 8.81], [1.43, 0.78, 5.51]], "Hf": [[4.54, 1.02, 6.19], [10.3, 0.56, 2.94], [11.16, 4.81, 9.29], [2.97, 4.98, 3.91], [2.17, 2.19, 10.18], [9.49, 3.2, 0.72], [2.63, 3.61, 7.25], [1.25, 3.62, 1.54], [5.39, 2.48, 8.78], [2.99, 1.06, 2.64], [5.64, 5.12, 6.87], [0.71, 6.31, 5.79], [0.81, 6.82, 0.96], [9.61, 8.34, 9.52], [8.49, 6.44, 7.02], [6.37, 6.65, 3.66], [9.41, 8.52, 2.06], [8.18, 11.12, 0.45], [7.46, 1.47, 6.64]], "La": [[6.67, 9.6, 8.36], [10.25, 0.99, 9.18], [6.97, 10.38, 3.77], [10.44, 3.1, 5.84], [7.58, 6.18, 0.04], [3.94, 8.2, 5.71], [6.68, 2.93, 3.46], [1.28, 10.23, 0.68], [3.36, 10.67, 8.7], [9.69, 5.39, 3.32], [4.55, 4.55, 0.96], [5.06, 9.0, 0.83], [9.82, 10.08, 6.06], [3.46, 6.85, 9.41]], "N": [[7.25, 5.25, 8.16], [8.91, 1.63, 10.93], [5.87, 0.62, 7.86], [5.01, 5.16, 3.24], [10.3, 7.94, 0.22], [6.92, 6.17, 5.53], [3.46, 1.82, 7.77], [8.05, 6.92, 2.49]], "O": [[1.34, 10.71, 6.71], [1.24, 5.36, 7.43], [4.72, 6.88, 7.39], [7.54, 9.42, 1.58], [10.88, 5.0, 1.33], [1.9, 1.63, 0.98], [2.3, 8.14, 0.54], [8.68, 10.32, 9.79], [0.25, 8.21, 6.16], [10.91, 9.56, 8.54], [10.95, 7.36, 2.78], [4.85, 1.95, 1.98], [2.21, 5.5, 2.0], [2.67, 3.85, 0.03], [2.47, 8.46, 7.99], [4.26, 4.34, 8.5], [1.38, 0.35, 9.84], [5.79, 2.99, 6.62], [9.9, 3.69, 8.03], [10.67, 2.53, 2.36], [1.2, 6.04, 10.29], [2.57, 3.11, 3.06], [9.99, 6.49, 8.63], [5.45, 8.42, 3.72], [7.6, 10.64, 6.02], [8.07, 4.08, 1.9], [9.9, 5.72, 5.75], [7.52, 2.44, 8.51], [8.26, 2.74, 5.14], [1.43, 2.45, 6.06], [3.59, 10.62, 1.62], [6.18, 0.01, 0.18], [5.2, 6.59, 0.11], [4.33, 10.23, 6.5], [0.76, 4.78, 4.42], [0.15, 3.11, 10.85], [9.38, 9.89, 3.73], [2.41, 6.78, 4.78], [8.19, 0.91, 2.52], [7.65, 7.93, 9.93], [5.89, 3.0, 10.78], [9.1, 4.52, 10.33], [4.68, 9.05, 9.75], [5.99, 1.12, 4.77], [10.12, 10.51, 1.27], [3.02, 0.73, 4.68], [1.28, 3.27, 8.74], [3.68, 4.51, 5.76], [8.5, 8.39, 7.37], [1.1, 0.04, 2.77], [4.06, 1.36, 10.26], [9.42, 1.06, 7.07], [10.94, 0.82, 4.85]]}}, "density": {"method": "The volume that VASP's r²SCAN+rVV10 gave after the learned potential's quench.", "known_error": "It was 4% from the measured density (root mean square) in 45 oxide glasses and dense films.", "g_per_cm3": 7.58}, "thermal_conductivity": {"method": "Calculated by the harmonic theory of Allen and Feldman, in r²SCAN+rVV10 without spin, by our plane-wave PAW DFT code. That relaxed the cell's atoms again at its volume, to 0.003 eV/Å, and found its force constants by perturbation theory, at 500 eV and Γ. They were interpolated to 4×4×4 wavevectors, with the long-ranged forces of the Born charges. A mode's diffusivity sums its couplings to the others by the heat flux, and we gave that sum's delta function a Gaussian's standard deviation of 1 meV, which is four spacings of the lower half of the modes. The modes have Bose–Einstein statistics, and the structure is frozen at every temperature. Anharmonicity, the long free paths of sound waves, any electrons' heat and a film's interfaces are left out.", "known_error": "It usually reads low, and it failed its check on films. For about 55 bulk oxide glasses at room temperature, it gave a median 0.8 of the measured value, and 0.65 to 1.1 for eight in ten. About a quarter of those were measured as diffusivities, which we multiplied by our own heat capacities. For 19 oxide and nitride films the median was 0.8 too, but that range was 0.5 to 1.6, and it predicted the changes between one laboratory's films no better than assuming none. In–Zn and In–Ga–Zn oxides read 0.45 to 0.75, and no oxide of Hf or Zr could be checked. Other temperatures are nearly unchecked, and the cold values can be much lower still, as Si₃N₄'s was at 100 K.", "at_300_k_w_per_m_k": 0.749, "along_x_y_and_z_at_300_k_w_per_m_k": [0.755, 0.776, 0.715], "by_temperature_w_per_m_k": {"100 K": 0.394, "150 K": 0.531, "200 K": 0.63, "250 K": 0.7, "300 K": 0.749, "400 K": 0.808, "500 K": 0.84, "600 K": 0.859}}, "dielectric_response": {"method": "Perturbation theory in r²SCAN+rVV10 by our DFT code, on a shifted 2×2×2 mesh, with the ions' part from the harmonic modes at Γ. One soft mode can dominate that part in a cell.", "known_error": "These weren't themselves checked against measurements. In 356 oxide cells both constants were a median 2% above those of a method in VASP, whose static constant erred by about 25% against measured oxides. That one was 1.6 to 1.8 times too high for five of nine films with much La or Zr, and only 0.4 to 0.6 of the four highest measured constants, those of Nb₂O₅, SrTa₂O₆, LaLuO₃ and a bismuth borate.", "electronic_dielectric_constant": 4.47, "static_dielectric_constant": 21.9, "mean_born_charges_e": {"Al": 2.81, "Hf": 4.71, "La": 4.2, "N": -3.07, "O": -2.54}}, "run_times": ["r²SCAN+rVV10 relaxation, perturbation theory with a field and Allen–Feldman sums in our DFT code (98 atoms): 949 s on 16 vCPUs (AMD EPYC)."]}